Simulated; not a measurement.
{"material": "amorphous SiO₂/largely crystalline HfO₂ with an oxide layer of 75% Cs and 25% Pb", "family": "dipole layers between amorphous silica and largely crystalline hafnia", "design": {"dopant": "Cs", "codopant": "Pb", "share": 25}, "added_cations_1e14_per_cm2": {"Cs": 5.44, "Pb": 1.81}, "method": "Learned potentials made this structure. NEP89 quenched the two films, and PET-MAD relaxed them, and then, with every mass set to 25 u, melted the middle of the stack at 5000 K, held it at 3200 K for 4.5 ps, cooled it to 1400 K in 9 ps and then to 100 K, and relaxed it. r²SCAN at 500 eV (PAW, Γ point, dipole correction) then relaxed it for up to 12 steps, towards 0.12 eV/Å. Atoms tagged 0 stayed where the potentials put them, and those tagged 2 moved as one body. The undoped stacks' and crystalline oxides' values were calculated beforehand in the DFT code, with the same PAW files. A threshold shift is the vacuum step of a blank, which is the same stack with a layer of HfO₂, less this stack's.", "check_against_measurements": "This method missed its check: for six elements, differences between mean shifts were 0.32 V off, where 0.25 was allowed and predicting no change gives 0.44. That supports a large change's direction, and not its size. The other quantities are unchecked. No measured shift was compared for Cs. No measured shift was compared for Pb.", "limits": "There is no silicon channel, gate metal or fixed charge, and the layer was put at the interface by hand. The potentials have no explicit long-range electrostatics. PET-MAD's energies favour large dipoles more than r²SCAN's do, so it probably exaggerates differences between layers. The slab's free faces can set its gap. The melt's height is fixed by an assumed volume for each oxide, which the added thickness mostly repeats.", "note": "This is one small glass. Its step scatters from glass to glass by 0.6 to 1.2 V, depending on the layer, so only the mean of many is a prediction. A state's shares are as the DFT code divides it among the atoms, and another division would give other shares.", "zero_of_the_shifts": "The blank only adds HfO₂ to HfO₂, which should shift nothing, yet its vacuum step lies 0.26 ± 0.05 V from that of the stack with no layer, for an unknown cause. So the zero of these shifts is unsure by about that much, and those from the blank were mostly more negative than the measured ones.", "threshold_shift_of_all_cells_V": {"mean": -2.036, "standard_error": 0.105, "cells": 127, "mean_from_the_stack_with_no_layer": -1.767}, "r2SCAN": {"vacuum_step_hafnia_less_silica_eV": 0.919, "slab_gap_eV": 3.162, "highest_filled_state_shares": {"Si": 0.0, "O": 0.82, "Hf": 0.05, "Cs": 0.01, "Pb": 0.11}, "lowest_empty_state_shares": {"Si": 0.2, "O": 0.64, "Hf": 0.01, "Cs": 0.14, "Pb": 0.01}, "threshold_shift_V": -2.459, "largest_force_left_eV_per_angstrom": 0.048, "dopants": {"Cs": {"effective_coordination_number": 5.2, "oxygen_bond_angstrom": 3.077, "share_of_its_oxygens_on_Si": 0.67, "share_of_its_oxygens_on_Hf": 0.4}, "Pb": {"effective_coordination_number": 4.37, "oxygen_bond_angstrom": 2.437, "share_of_its_oxygens_on_Si": 0.1, "share_of_its_oxygens_on_Hf": 0.9}}, "Si_O_Si_bridges": 46, "oxygens_on_one_Si": 5, "O_O_bonds": 0}, "structure_from_the_learned_potentials": {"cell_angstrom": [10.5, 10.5, 31.0], "elements": "Si O Si O O O O Si Si Si O Si Si O O O O O Si O O O Si Si O O Si O O Si Si O Si O O O O O Si O O Si O O O O O Si Si O O O O Si Si O O O O O O Si Si O O O O Si O Si O O O Hf Hf O Hf Hf O Hf Hf O O O O O O O O O Hf Hf Hf O O O O O O O Hf Hf Hf Hf O O O O Hf O O O Hf O O Hf O O O O O Hf O O O O O Hf O O O O Hf O Hf Hf Hf Hf O O O O O Hf O O Cs O Cs Pb Cs Cs O Cs Cs O Pb", "tags": "1111100100001101100111010101011000010011100001010010110000011100101110112221112112112111112221111212111212121111121222121121221211121111121112211111111111111", "positions_angstrom": [[6.446, 6.911, 10.039], [10.342, 1.97, 15.494], [1.868, 4.174, 10.947], [3.358, 0.509, 12.154], [7.211, 0.374, 10.109], [4.228, 0.771, 6.353], [3.615, 0.023, 8.708], [10.055, 5.74, 10.318], [8.544, 1.323, 6.469], [1.654, 8.799, 6.974], [7.317, 7.693, 6.45], [6.32, 3.353, 6.505], [7.955, 6.008, 12.343], [7.204, 3.042, 10.406], [10.498, 6.438, 8.894], [6.67, 5.921, 11.295], [9.37, 4.291, 10.048], [3.289, 8.769, 6.804], [4.272, 9.977, 7.323], [6.842, 8.38, 10.646], [0.516, 0.383, 12.523], [7.661, 6.634, 13.735], [1.027, 1.058, 6.185], [5.846, 2.918, 9.576], [3.034, 5.487, 8.37], [4.943, 1.974, 10.579], [7.544, 6.204, 7.093], [9.124, 6.646, 11.294], [8.376, 9.32, 8.334], [4.814, 1.195, 12.03], [8.538, 3.44, 11.154], [3.107, 3.1, 7.479], [0.102, 6.146, 7.315], [7.594, 2.522, 5.921], [7.888, 10.376, 6.053], [9.216, 2.09, 11.744], [9.104, 5.886, 6.786], [1.35, 9.315, 8.515], [1.899, 1.265, 12.149], [9.798, 0.016, 10.209], [0.828, 5.388, 11.296], [2.081, 4.222, 8.015], [1.308, 1.248, 7.79], [0.946, 4.78, 7.007], [2.177, 1.953, 5.406], [1.83, 2.922, 11.944], [8.712, 1.345, 8.114], [7.035, 9.826, 11.345], [7.343, 9.203, 7.054], [6.665, 4.953, 6.513], [5.022, 2.079, 13.378], [1.139, 9.95, 5.926], [5.764, 10.358, 12.146], [4.063, 5.47, 9.624], [8.544, 0.18, 9.238], [5.803, 9.532, 7.445], [6.145, 2.661, 7.984], [0.892, 7.412, 6.665], [7.179, 6.339, 8.672], [8.351, 4.383, 12.467], [1.522, 3.698, 9.441], [9.621, 0.516, 11.742], [2.012, 0.276, 8.902], [4.918, 3.121, 5.668], [3.268, 5.035, 10.993], [10.025, 1.533, 5.824], [1.764, 0.83, 10.39], [1.256, 1.297, 15.433], [5.181, 4.369, 9.45], [3.613, 2.255, 6.179], [4.814, 6.909, 9.77], [8.376, 10.08, 12.293], [2.127, 9.658, 23.745], [9.133, 7.986, 24.875], [0.394, 5.55, 23.267], [0.608, 1.168, 18.647], [9.135, 2.685, 22.59], [5.555, 2.417, 18.499], [9.142, 4.56, 23.772], [3.887, 5.791, 18.902], [5.63, 7.826, 21.094], [7.384, 6.742, 25.003], [5.569, 1.813, 20.606], [7.334, 1.079, 22.441], [5.631, 1.594, 24.449], [3.887, 8.849, 21.542], [7.323, 8.948, 21.537], [5.606, 9.704, 19.952], [2.052, 6.781, 19.287], [9.133, 1.802, 20.688], [3.874, 0.259, 24.282], [7.375, 0.258, 24.294], [5.63, 7.995, 24.868], [3.836, 1.045, 18.584], [3.892, 3.629, 22.25], [9.162, 4.534, 20.23], [2.185, 1.879, 20.634], [3.886, 9.181, 25.585], [0.445, 8.946, 21.55], [9.134, 1.59, 24.465], [0.409, 0.351, 20.534], [2.204, 2.438, 18.636], [3.918, 0.223, 20.552], [3.894, 5.553, 23.265], [3.881, 6.291, 21.222], [2.132, 1.594, 24.447], [7.329, 6.311, 21.322], [2.122, 7.088, 23.068], [7.677, 5.623, 19.367], [3.879, 1.052, 22.444], [3.875, 3.766, 18.854], [7.162, 1.149, 18.57], [2.147, 2.664, 22.66], [5.644, 4.567, 23.762], [0.461, 6.307, 21.323], [0.373, 0.256, 24.292], [5.624, 7.087, 23.063], [3.883, 6.74, 25.006], [9.139, 9.894, 20.048], [0.379, 9.176, 25.594], [4.426, 10.28, 15.69], [7.334, 0.346, 20.484], [7.373, 9.179, 25.594], [1.372, 10.24, 15.887], [2.143, 4.564, 23.764], [0.384, 6.736, 25.012], [7.36, 3.627, 22.252], [7.398, 5.551, 23.265], [0.417, 3.63, 22.261], [6.684, 4.043, 18.695], [5.289, 2.526, 16.433], [5.632, 9.659, 23.733], [4.093, 1.572, 15.208], [0.429, 1.094, 22.457], [0.114, 5.661, 19.366], [9.131, 8.102, 21.271], [5.632, 2.646, 22.637], [2.13, 7.99, 24.874], [2.151, 1.532, 14.012], [2.163, 9.74, 19.972], [9.148, 7.253, 19.51], [9.136, 7.083, 23.067], [9.127, 9.654, 23.748], [2.146, 7.828, 21.101], [1.108, 4.11, 18.564], [3.976, 6.283, 17.081], [0.346, 4.889, 15.569], [5.735, 6.764, 19.291], [7.779, 2.228, 14.764], [2.952, 9.522, 17.269], [9.524, 9.462, 17.251], [2.291, 8.27, 11.394], [2.41, 2.103, 16.411], [6.205, 8.015, 16.558], [4.975, 5.149, 14.481], [9.137, 5.515, 17.856], [9.121, 2.738, 18.563]]}, "structure_after_r2SCAN": {"cell_angstrom": [10.5, 10.5, 31.0], "elements": "Si O Si O O O O Si Si Si O Si Si O O O O O Si O O O Si Si O O Si O O Si Si O Si O O O O O Si O O Si O O O O O Si Si O O O O Si Si O O O O O O Si Si O O O O Si O Si O O O Hf Hf O Hf Hf O Hf Hf O O O O O O O O O Hf Hf Hf O O O O O O O Hf Hf Hf Hf O O O O Hf O O O Hf O O Hf O O O O O Hf O O O O O Hf O O O O Hf O Hf Hf Hf Hf O O O O O Hf O O Cs O Cs Pb Cs Cs O Cs Cs O Pb", "tags": "1111100100001101100111010101011000010011100001010010110000011100101110112221112112112111112221111212111212121111121222121121221211121111121112211111111111111", "positions_angstrom": [[6.44, 6.915, 10.033], [10.28, 1.884, 15.073], [1.854, 4.18, 10.924], [3.355, 0.434, 11.979], [7.213, 0.375, 10.096], [4.228, 0.771, 6.353], [3.615, 0.023, 8.708], [10.038, 5.72, 10.295], [8.544, 1.323, 6.469], [1.654, 8.799, 6.974], [7.317, 7.693, 6.45], [6.32, 3.353, 6.505], [7.981, 6.034, 12.296], [7.165, 3.048, 10.45], [10.498, 6.438, 8.894], [6.67, 5.929, 11.286], [9.337, 4.281, 10.013], [3.289, 8.769, 6.804], [4.272, 9.977, 7.323], [6.833, 8.386, 10.615], [0.534, 0.316, 12.443], [7.75, 6.743, 13.651], [1.027, 1.058, 6.185], [5.841, 2.923, 9.567], [3.034, 5.487, 8.37], [4.916, 1.904, 10.429], [7.544, 6.204, 7.093], [9.119, 6.667, 11.227], [8.376, 9.32, 8.334], [4.785, 1.163, 11.895], [8.531, 3.435, 11.154], [3.107, 3.1, 7.479], [0.102, 6.146, 7.315], [7.594, 2.522, 5.921], [7.888, 10.376, 6.053], [9.221, 2.076, 11.698], [9.104, 5.886, 6.786], [1.35, 9.315, 8.515], [1.908, 1.243, 12.073], [9.796, -0.011, 10.187], [0.794, 5.368, 11.291], [2.081, 4.222, 8.015], [1.308, 1.248, 7.79], [0.946, 4.78, 7.007], [2.177, 1.953, 5.406], [1.823, 2.912, 11.868], [8.712, 1.345, 8.114], [7.041, 9.821, 11.327], [7.343, 9.203, 7.054], [6.665, 4.953, 6.513], [4.962, 2.169, 13.133], [1.139, 9.95, 5.926], [5.774, 10.364, 12.116], [4.061, 5.48, 9.624], [8.544, 0.18, 9.238], [5.803, 9.532, 7.445], [6.145, 2.661, 7.984], [0.892, 7.412, 6.665], [7.179, 6.339, 8.672], [8.379, 4.414, 12.442], [1.497, 3.713, 9.418], [9.628, 0.502, 11.719], [2.012, 0.276, 8.902], [4.918, 3.121, 5.668], [3.244, 5.056, 10.976], [10.025, 1.533, 5.824], [1.715, 0.885, 10.338], [1.239, 1.328, 15.182], [5.176, 4.375, 9.448], [3.613, 2.255, 6.179], [4.811, 6.913, 9.762], [8.387, 10.054, 12.265], [2.155, 9.918, 23.185], [9.161, 8.246, 24.315], [0.422, 5.81, 22.707], [0.585, 1.471, 18.14], [9.162, 2.951, 22.051], [5.57, 2.707, 18.052], [9.17, 4.82, 23.213], [3.916, 6.07, 18.393], [5.657, 8.103, 20.544], [7.412, 7.001, 24.443], [5.595, 2.079, 20.083], [7.363, 1.355, 21.889], [5.659, 1.854, 23.89], [3.895, 9.118, 20.989], [7.339, 9.236, 20.999], [5.622, 9.976, 19.405], [2.072, 7.071, 18.71], [9.145, 2.064, 20.137], [3.902, 0.519, 23.722], [7.403, 0.518, 23.734], [5.658, 8.255, 24.309], [3.865, 1.315, 18.072], [3.918, 3.902, 21.69], [9.188, 4.808, 19.665], [2.21, 2.112, 20.121], [3.914, 9.441, 25.025], [0.471, 9.223, 21.0], [9.162, 1.85, 23.906], [0.415, 0.617, 19.996], [2.217, 2.709, 18.158], [3.935, 0.488, 20.033], [3.922, 5.813, 22.706], [3.902, 6.565, 20.634], [2.16, 1.854, 23.888], [7.358, 6.601, 20.765], [2.15, 7.348, 22.509], [7.708, 5.898, 18.822], [3.912, 1.331, 21.899], [3.874, 4.051, 18.319], [7.183, 1.431, 18.026], [2.173, 2.934, 22.127], [5.672, 4.827, 23.202], [0.514, 6.567, 20.757], [0.401, 0.516, 23.732], [5.652, 7.347, 22.503], [3.911, 6.999, 24.446], [9.152, 10.152, 19.492], [0.407, 9.436, 25.034], [4.581, 10.444, 15.351], [7.359, 0.609, 19.945], [7.401, 9.439, 25.034], [1.494, 10.3, 15.661], [2.171, 4.824, 23.204], [0.412, 6.996, 24.452], [7.388, 3.901, 21.688], [7.426, 5.811, 22.705], [0.444, 3.899, 21.698], [6.68, 4.339, 18.166], [5.303, 2.787, 15.999], [5.66, 9.919, 23.173], [4.067, 1.702, 14.965], [0.434, 1.37, 21.905], [0.138, 5.923, 18.802], [9.144, 8.383, 20.74], [5.662, 2.92, 22.107], [2.158, 8.25, 24.314], [2.175, 1.51, 13.778], [2.179, 9.993, 19.38], [9.186, 7.52, 18.992], [9.164, 7.343, 22.507], [9.155, 9.914, 23.188], [2.153, 8.086, 20.55], [1.103, 4.359, 18.01], [3.994, 6.596, 16.57], [0.022, 4.848, 14.995], [5.768, 7.048, 18.739], [7.61, 1.455, 14.78], [3.128, 9.54, 16.999], [9.64, 9.37, 16.797], [2.172, 8.221, 11.645], [2.329, 2.299, 16.039], [6.323, 8.167, 15.984], [5.065, 5.175, 14.298], [9.154, 5.842, 17.297], [9.161, 2.961, 18.027]]}, "run_times": ["melt and quench of 2 cells with the learned potential PET-MAD, 64 runs (157 atoms): 2,016 to 4,639 s each on 4 vCPUs (AMD EPYC, Intel Xeon).", "r²SCAN relaxation, 127 runs (157 atoms): 111 to 1,214 s each on 16 vCPUs (AMD EPYC, Intel Xeon).", "HSE06 single point, 4 runs (157 atoms): 427 to 659 s each on 16 vCPUs (AMD EPYC)."]}